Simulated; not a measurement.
{"formula": "Y4Mg5Sn6", "space_group": "Cmc2_1", "property": "Mössbauer parameters", "of": {"nucleus": "119Sn"}, "method": {"name": "r²SCAN", "program": "dft", "known_error": "In our tests its isomer shifts missed 27 measured ones by 0.12 mm/s on average, and its splittings were typically a quarter off, and too large for tin(II)."}, "notes": ["The parameters are for atoms at rest. Velocities are for the γ ray of 23.87 keV. The splitting has the sign of eQVzz, for the excited level's tabulated quadrupole moment Q of −132 mb (Stone, IAEA, INDC(NDS)-0833, 2021). A site's number counts its element's sites in the structure's order.", "The isomer shift is against CaSnO₃ or SnO₂, from the density at the nucleus by a straight line that is fitted to the measured shifts of 27 sites. How well it ranks similar crystals hasn't been tested.", "Spin–orbit coupling is left out, which can move the gradients at and beside Sn. In our tests it moved some heavy elements' by next to nothing, and Bi's in Bi₂Se₃ by over half.", "Where the asymmetry is near 1, the signs and Vzz's axis say little."], "caution": "The crystal's structure or ground state is in some doubt; see the notes after the results.", "values": {"sites": {"Sn1": {"isomer_shift_mm_per_s": 1.81, "quadrupole_splitting_mm_per_s": -0.57, "Vzz_1e21_V_per_m2": 6.09, "asymmetry": 0.92, "Vzz_axis": "at 58° to its shortest bond (to Mg)"}, "Sn2": {"isomer_shift_mm_per_s": 1.87, "quadrupole_splitting_mm_per_s": -0.66, "Vzz_1e21_V_per_m2": 7.34, "asymmetry": 0.73, "Vzz_axis": "at 58° to its shortest bond (to Mg)"}, "Sn3": {"isomer_shift_mm_per_s": 1.87, "quadrupole_splitting_mm_per_s": -0.85, "Vzz_1e21_V_per_m2": 10.2, "asymmetry": 0.1, "Vzz_axis": "at 57° to its shortest bond (to Mg)"}, "Sn4": {"isomer_shift_mm_per_s": 1.76, "quadrupole_splitting_mm_per_s": -0.06, "Vzz_1e21_V_per_m2": 0.71, "asymmetry": 0.32, "Vzz_axis": "at 67° to its shortest bond (to Mg)"}, "Sn5": {"isomer_shift_mm_per_s": 1.94, "quadrupole_splitting_mm_per_s": -1.29, "Vzz_1e21_V_per_m2": 15.3, "asymmetry": 0.26, "Vzz_axis": "towards a neighbouring Sn"}, "Sn6": {"isomer_shift_mm_per_s": 1.8, "quadrupole_splitting_mm_per_s": -1.02, "Vzz_1e21_V_per_m2": 12.3, "asymmetry": 0.06, "Vzz_axis": "at 12° to its shortest bond (to Sn)"}}, "mean_isomer_shift_mm_per_s": 1.84}, "structure": {"cell": {"a": 4.636, "b": 20.692, "c": 16.448}, "sites": [["Y", "4a", 0, 0.0107, 0], ["Y", "4a", 0, 0.0321, 0.263], ["Y", "4a", 0, 0.1637, 0.7989], ["Y", "4a", 0, 0.1735, 0.4381], ["Mg", "4a", 0, 0.155, 0.1212], ["Mg", "4a", 0, 0.303, 0.1159], ["Mg", "4a", 0, 0.3408, 0.7665], ["Mg", "4a", 0, 0.3478, 0.4777], ["Mg", "4a", 0, 0.44, 0.1735], ["Sn", "4a", 0, 0.1138, 0.6141], ["Sn", "4a", 0, 0.229, 0.972], ["Sn", "4a", 0, 0.2353, 0.2653], ["Sn", "4a", 0, 0.4306, 0.6242], ["Sn", "4a", 0, 0.4293, 0.9059], ["Sn", "4a", 0, 0.4403, 0.3483]], "relaxed_in": "r²SCAN", "starting_structure": "a guess, made by putting other elements into a known structure and scaling its cell"}, "ground_state": {"method": "r²SCAN", "program": "dft", "energy_above_hull_meV_per_atom": 14, "magnetic_order": "none"}, "notes_on_the_results": {"notes": ["At Sn4, a coarser mesh of k-points changes the quadrupole splitting by 0.01 mm/s.", "By Löwdin's projections, Sn3's valence shell holds 1.55 s and 3.96 p electrons, of which the p orbital along the axis of Vzz holds 1.24 electrons, and the two across it 1.36 each on average; Sn5's valence shell holds 1.44 s and 3.25 p electrons, of which the p orbital along the axis of Vzz holds 0.89 electrons, and the two across it 1.18 each on average; Sn6's valence shell holds 1.45 s and 3.48 p electrons, of which the p orbital along the axis of Vzz holds 0.98 electrons, and the two across it 1.25 each on average. These counts move charge from anions to cations, so they compare only between sites with like neighbours, and to about 0.03 electron. In our tests such counts followed large changes of a gradient, but not always those of about 10%. In a few test crystals an s electron was worth about +3.6 mm/s of shift, and a p electron −0.4.", "The remaining notes are on the crystal's structure and ground state.", "The ground state's bands, in r²SCAN, touch or overlap only slightly, and that functional can close a real gap."]}, "run_times": {"this_property": ["r²SCAN single point with electric field gradients, 2 runs (30 atoms): 43 s (80 k-points) and 1.8 min (160 k-points) on 16 vCPUs (Intel Xeon).", "r²SCAN single point (30 atoms, 144 k-points): 97 s on 16 vCPUs (Intel Xeon).", "Together these used 67 vCPU-minutes."]}}